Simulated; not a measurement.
{"formula": "FeCo3", "space_group": "Fm-3m", "property": "a calculation that gave no result", "of": {"calculation": "a search for hops corrected by DFT", "settings": {"ion": "Co", "by": "vacancy", "directions": 1}}, "method": {"name": "a search for hops corrected by DFT, for the crystal as relaxed in r²SCAN", "program": "UPET 0.3.1, and the DFT code"}, "notes": ["The remaining notes are on the crystal's structure and ground state.", "r²SCAN puts the magnetic metals Cr, Fe and Co too low in energy beside many of their compounds, so one that has been made can seem unstable, most of all where that element is among its competing phases.", "r²SCAN can give a metal moments that are too large, or that the real one lacks, and can choose the wrong order."], "structure": {"cell": {"a": 5.634}, "sites": [["Fe", "4a", 0, 0, 0], ["Co", "4b", 0.5, 0.5, 0.5], ["Co", "8c", 0.25, 0.25, 0.25]], "relaxed_in": "r²SCAN", "starting_structure": "an ordered model of a disordered alloy, made by putting other elements into a structure from the Materials Project or the Crystallography Open Database and relaxing it with the learned potential PET-OMat"}, "ground_state": {"method": "r²SCAN", "program": "dft", "energy_above_hull_meV_per_atom": 29, "magnetic_order": "ferromagnetic"}, "notes_on_the_results": {"notes": ["No barrier is given for Co by vacancies, since DFT didn't settle the saddle in 10 steps from the learned potential's structure. The search ran in the learned potential PET-OMat, in a supercell of 64 atoms that repeats every 9.8 Å, with the crystal's lattice held. The vacancy is neutral, since the crystal is a metal. As the potential relaxes it in this supercell, without DFT, the vacancy is lowest at Co2. It is 0.31 eV higher at Co1. In r²SCAN, Co2 is the lowest, and Co1 is 0.22 eV higher. Energies are counted from the vacancy's lowest form, and the potential's values, in the same supercell, are in brackets. Those come from structures that the potential relaxed and DFT didn't. The vacancy's hop calculated in r²SCAN is one from Co2 to Co1, of 2.44 Å along ⟨111⟩, with its saddle at 1.30 eV (0.59). DFT's steps broke off before they had settled the saddle at 1.30 eV, so that energy is only the last step's, and is no result. The potential's own energies, on structures that it relaxed and DFT didn't, give 0.59 eV in this supercell. Taken as they stand, DFT's give a path in all three directions at 1.30 eV. That figure comes from a run that broke down, so it is no result. The potential's own figures are also in doubt, since the vacancy's forms shift against each other by 0.26 eV between supercells of 64 and 256 atoms. Within one search, any second potential only recalculates the energies, with no atom moved, and its figures aren't given here."]}, "run_times": {"this_calculation": ["The learned potential PET-OMat, relaxations and nudged elastic bands for a vacancy's hops (63 atoms, at least 1 path, minima and saddles relaxed again with 255 atoms): 1.9 min on 16 vCPUs (AMD EPYC).", "The learned potential PET-OMat, finite-difference Hessian to precondition DFT's steps, 3 runs (63 atoms): 45 to 47 s each on 4 vCPUs (AMD EPYC), summing to 2.3 min.", "r²SCAN single point, 22 runs (63 atoms, 5×5×5 k-mesh, spin-polarised): 79 s to 6.2 min each on 16 vCPUs, summing to 80 min.", "Together these used 22 vCPU-hours."]}}